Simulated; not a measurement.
{"formula": "SrAgBeF5", "space_group": "Cmcm", "property": "effective masses", "method": {"name": "r²SCAN without spin–orbit coupling or phonons, as the bare bands' conductivity masses, averaged over each edge's carriers at 300 K", "program": "The DFT code and BoltzTraP2 26.3.1", "known_error": "We have no test on bands as narrow as its holes', whose masses depend strongly on the functional, and whose real carriers often hop as small polarons, while in our tests the electrons' masses of 12 semiconductors were 8% off HSE06's."}, "notes": ["A carrier's mass is the harmonic mean over directions.", "The distance to the next band is the least at one k-point, among the states within 0.1 eV of the edge.", "Values are capped at 50 mₑ. A heavier mass is only rough, and the interpolation's noise can make it far too light.", "The remaining notes are on the crystal's structure and ground state.", "r²SCAN puts Cu's and Ag's filled d levels too high, so such a compound's gap is typically 1 to 2 eV too narrow, and can close."], "caution": "The crystal's structure or ground state is in some doubt; see the notes after the results.", "structure": {"cell": {"a": 7.207, "b": 9.312, "c": 7.346}, "sites": [["Ag", "4a", 0, 0, 0], ["Sr", "4c", 0, 0.3867, 0.25], ["Be", "4c", 0, 0.7357, 0.25], ["F", "4c", 0, 0.1304, 0.25], ["F", "8f", 0, 0.3679, 0.5837], ["F", "8g", 0.1721, 0.835, 0.25]], "relaxed_in": "r²SCAN", "starting_structure": "a calculated one from the Alexandria database"}, "values": {"electron_mass_mₑ": 0.69, "electron_masses_by_direction_mₑ": {"along c": 0.58, "along b": 0.72, "along a": 0.81}, "electron_density_of_states_mass_mₑ": 0.69, "effective_density_of_conduction_states_at_300_K_per_cm3": 1.4e+19, "conduction_bottom_at": "Γ", "distance_to_the_next_conduction_band_eV": 2.38, "hole_mass_mₑ": 4.8, "hole_masses_by_direction_mₑ": {"along c": 1.7, "along b": "over 50", "along a": "over 50"}, "hole_density_of_states_mass_mₑ": 9.8, "effective_density_of_valence_states_at_300_K_per_cm3": 7.7e+20, "valence_top_at": "Γ", "distance_to_the_next_valence_band_eV": 0.35}, "ground_state": {"method": "r²SCAN", "program": "dft", "energy_above_hull_meV_per_atom": 72, "magnetic_order": "none"}, "notes_on_the_results": {"notes": ["Holes, whose edge lies at Γ: 1.66 mₑ along c, 56 along b and 100 along a, with a harmonic mean of 4.77. Their density-of-states mass, with all bands and valleys, is 9.77 mₑ. At the edge's own wavevector, the next band lies 0.48 eV lower. Among the states within 0.1 eV of the edge, that vertical distance falls to about 0.35 eV.", "The remaining notes are on the crystal's structure and ground state.", "The crystal's relaxation moved far from the starting structure.", "The crystal's relaxation began in space group C2/c with 16 atoms in the primitive cell, and ended within 0.03 Å of the higher symmetry of space group Cmcm."]}, "run_times": {"this_property": ["r²SCAN single point with band energies, 5 runs (16 atoms, 45 k-points): from 8 s (bands at 60 k-points) to 40 s (bands at 261 k-points) on 16 vCPUs, summing to 1.8 min.", "BoltzTraP2, band interpolation and Boltzmann transport (16 atoms, 3 bands, 577 irreducible k-points): 4 s on 4 vCPUs (Intel Xeon).", "Together these used 29 vCPU-minutes."]}}